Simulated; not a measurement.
{"step": "CoCp2* + H* → Co(Cp)* + CpH*", "abbreviations": {"CpH": "cyclopentadiene, C5H6", "Cp": "cyclopentadienyl, C5H5"}, "face": "Co(0001)", "about": "Part of a network of reactions for the thermal atomic layer deposition of Co on itself. The slab was cut from the crystal at rev-vdW-DF2's lattice (a = 2.478, c = 4.003 Å), and is 6.0 Å thick, with its lowest 50% of atoms held. It's a magnet in rev-vdW-DF2, with up to 1.7 μB on an atom, and the learned potentials that proposed its structures take no spin. In rev-vdW-DF2's tests of this slab with Cl, CO and an adatom, a finer k-mesh than the energies' moved an energy of adsorption by up to 0.02 eV (1.2%), a wider cell (where the site was the same) by 0.01 eV (0.7%), and more held layers by 0.02 eV (0.9%), where the percentages are of those energies' mean size. r²SCAN+rVV10 makes the clean slab a stronger magnet than rev-vdW-DF2 does (1.80 μB an atom against 1.67), and can stand apart on it: counted from CH₄ and H₂, it puts a C atom 0.67 eV higher, against at most 0.13 on the pure metals without spin.", "method": "Plane-wave PAW DFT in our DFT code. rev-vdW-DF2 made the structures and vibrations, from starts that learned potentials proposed, and r²SCAN+rVV10, optB88-vdW and RPBE are single points on those structures. optB88-vdW is close kin to rev-vdW-DF2, so their agreement shows little, and RPBE has no dispersion, so it binds large fragments too weakly. A star marks what is adsorbed. Each fragment is alone in its cell on a clean face, where a film that grows is crowded and rough. Energies are electronic, with no zero-point energy unless they say so. The slab is Co100, with its lowest 50 atoms held, in a cell of 1.33 nm² by 25 Å, with a dipole correction. Its k-mesh is 2×2 shifted for structures and 2×2 shifted for energies, which are extrapolated from a Gaussian smearing of 0.2 eV. Each energy had a search for lower electronic states. rev-vdW-DF2's also tested for a magnet, and the other methods have spin only where it found one. Wavenumbers are with the slab held still, so by the reduced mass the stretch of a bond to one of its atoms is too low, by up to about half where that atom is much the lighter. Reactants and products are each at their lowest found, and apart, from runs that aren't among those timed here. For a metal complex that any cycle doses, a whole silane, H2, O2, O3 and N2O, that is only among the forms in which it lands from the gas. Atoms count as bonded within 1.22 times the sum of their covalent radii plus 0.1 Å, and hollows of different stacking aren't told apart.", "search": "The learned potential PET-MAD began 192 scans, and refined the lowest. Another learned potential climbed from 32 copies of the lowest tops. DFT tried 4 of the lowest paths, and a lower one may exist. Moves between sites and conformers are taken to be faster than the step. One calculator jumped between all these structures, which is the likely cause of any warning on its trajectory's energy. This is a second and harder search, whose top is given in place of the first one's.", "known_errors": ["Against 15 barriers of small molecules on Ru, Rh, Ir and NiAl, derived from measurements (three are those of functionals that match molecular beams, one of them RPBE), the mean absolute error was 0.41 eV (46% of the mean size) in rev-vdW-DF2, 0.50 (55%) in r²SCAN+rVV10, 0.35 (39%) in optB88-vdW and 0.16 (18%) in RPBE. On average rev-vdW-DF2 put the 7 from the gas 0.56 eV (77%) too low, the 5 splittings on the surface 0.29 eV (31%) too low and the 3 recombinations 0.28 eV (22%) too high. In rev-vdW-DF2, 29 differences between them of over 0.2 eV (0.87 on average) were 58% off, and 86% had the right sign. So rev-vdW-DF2 missed our pass mark (0.2 eV and 25%, with differences under 50% off and 85% right in sign). RPBE met it. Trends between faces are barely tested. No measured case had a halogen, a precursor or a large ligand, or was on Mo or a silicide.", "In all 26 whole reactions that were checked against tabulated enthalpies (of metal halides, carbonyls and RuO₄), all four methods put the way from the gaseous precursor to the film too far uphill, by a mean 1.6 to 1.9 eV a molecule (47% to 57% of the mean size). Their spread doesn't show this error, and how it's shared among the steps is unknown.", "A random 162 steps were searched again on PET-MAD alone, about three times as hard and from another seed. In rev-vdW-DF2 its top was over 0.1 eV lower (about 14% of a typical barrier) in 24, and that much higher in 11. Only 10 of the lower ones were converged saddles that lead to the products, and those were at most 0.5 eV lower.", "As a test of the program alone, VASP made r²SCAN+rVV10 single points on the same structures for 1099 steps of smaller fragments without spin. Its barriers differed from our DFT code's by a mean 0.004 eV (0.6% of their mean size), and by at most 0.03."], "outcome": "On the lowest proposed path DFT couldn't converge this step's saddle, so the barrier is only an estimate, which may be too high or too low. The top is no stationary point: DFT relaxed it with its reacting coordinates held where PET-MAD's path was highest, and with springs on any other bond within the adsorbate that was about to part. ", "reaction_energy_eV": {"rev-vdW-DF2": -0.97, "r²SCAN+rVV10": -1.1, "optB88-vdW": -0.91, "RPBE": -0.23, "range": "0.87 eV, 108% of their mean size (0.19 eV without RPBE)", "signs": "agree"}, "in_rev-vdW-DF2": {"apart": {"CoCp2*": "no bond to the slab", "H*": "H to 3 Co", "Co(Cp)*": "Co to 3 Co", "CpH*": "C to 1 Co (×4)"}, "at_the_top": {"bonds_to_the_slab_Å": {"C12–Co(s)": [2.21], "C14–Co(s)": [2.24], "C16–Co(s)": [2.11, 2.21], "C18–Co(s)": [2.02], "C20–Co(s)": [2.25], "H22–Co(s)": [1.72, 1.72, 1.83]}, "own_bonds_Å": {"Co1–C2": 2.08, "Co1–C4": 2.06, "C2–C4": 1.44, "Co1–C6": 2.09, "C4–C6": 1.43, "Co1–C8": 2.07, "C6–C8": 1.43, "Co1–C10": 2.08, "C2–C10": 1.42, "C8–C10": 1.44, "Co1–C14": 2.07, "C12–C14": 1.47, "Co1–C16": 1.97, "C14–C16": 1.49, "Co1–C18": 2.11, "C16–C18": 1.54, "C12–C20": 1.44, "C18–C20": 1.48}, "bader_charge_e": -0.55, "bader_charges_e": {"Co1": 0.68, "C2": -0.1, "C4": -0.11, "C6": -0.11, "C8": -0.11, "C10": -0.1, "C12": -0.12, "C14": -0.23, "C16": -0.33, "C18": -0.24, "C20": -0.15}, "work_function_eV": {"clean": 5.22, "with_it": 4.02}, "d_band_centre_of_the_bonded_atoms_when_clean_eV": -1.39, "moment_of_the_cell_μB": {"clean": 165.6, "with_it": 164.23}, "largest_move_of_a_slab_atom_Å": 0.2, "wavenumbers_cm-1": "31 45 52 81 87 113 127 139 186 223 277 325 337 346 407 427 543 553 563 686 699 720 733 758 777 788 801 803 811 816 822 842 872 879 885 951 953 967 987 997 1018 1036 1039 1054 1086 1106 1144 1181 1226 1243 1291 1310 1325 1328 1398 1409 2539 3061 3086 3089 3103 3114 3124 3134 3143 3156"}}, "notes": ["CoCp2* is taken as it lands from the gas, with no full bond from its Co to the slab. A form with one may be much lower, and may be the one in which it lands on another face.", "Whatever has over nine atoms other than H is in a wider cell than the rest. Each energy is taken against its own cell's clean slab."], "doubts": ["Some of these results are doubtful; see the notes after them."], "notes_on_the_results": {"doubts": ["The top changes the cell's moment by -1.4 μB in rev-vdW-DF2, but by +1.5 in r²SCAN+rVV10, so their magnetic states may differ."]}, "run_times": ["a search for a fragment's poses with the learned potential PET-MAD (121 atoms): 2,079 s on 16 vCPUs (AMD EPYC).", "a search for a step's saddles with the learned potential PET-MAD (122 atoms): 22,431 s on 16 vCPUs (Intel Xeon).", "rev-vdW-DF2 search for a saddle and its ends in our DFT code, with the learned potential PET-MAD choosing the steps (122 atoms): 37,912 s on 16 vCPUs (Intel Xeon).", "rev-vdW-DF2 relaxation of a slab in our DFT code (100 atoms): 225 s on 16 vCPUs (AMD EPYC).", "rev-vdW-DF2 single point on a slab in our DFT code, with a search for lower electronic states, 3 runs (100 to 122 atoms): 552 to 685 s each on 16 vCPUs (Intel Xeon).", "r²SCAN+rVV10 single point on a slab in our DFT code, with a search for lower electronic states, 2 runs (100 to 122 atoms): 600 to 836 s each on 16 vCPUs (AMD EPYC, Intel Xeon).", "optB88-vdW single point on a slab in our DFT code, with a search for lower electronic states, 2 runs (100 to 122 atoms): 289 to 390 s each on 16 vCPUs (AMD EPYC).", "RPBE single point on a slab in our DFT code, with a search for lower electronic states, 2 runs (100 to 122 atoms): 297 to 443 s each on 16 vCPUs (AMD EPYC, Intel Xeon).", "searches for saddles and their ends with a learned potential, and not DFT (122 atoms): 26 s on one shared H100.", "rev-vdW-DF2 force constants of an adsorbate by finite differences in our DFT code, 4 runs (122 atoms): 2,406 to 6,930 s each on 16 vCPUs (Intel Xeon)."]}